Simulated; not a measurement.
{"series": "Selective deposition: a layer of each inhibitor on bare Ru(0001)", "what_changes": "the inhibitor", "about": "These values are gathered from the members' own records, and the series may have further members that aren't given here. A pair of members is compared in the methods that have both. The methods disagree on it if two put it in opposite orders, each by more than any stated margin, and it's otherwise too close to tell if one is within that margin. Signs are counted likewise. A percentage is null where the mean size is within the margin. Agreement between methods doesn't show that they're right.", "quantities": [{"quantity": "the energy of adding the first molecule, in eV", "methods_and_checks": ["Plane-wave PAW DFT on slabs in the DFT code, with no zero-point terms. Learned potentials proposed the packings, r²SCAN+rVV10 relaxed them, and any other method is a single point on those. Each energy is that of its own equation, and the full layer is by our own criterion. A lower packing may exist. This method's transition states missed our check against measurements: r²SCAN+rVV10 put 18 of 19, mostly of small molecules on silicon and metals, lower against the gas than experiments do, and was off by 0.38 eV on average (76% of their mean size, or 3.7 decades in a rate at 250 °C), and rev-vdW-DF2 by 0.30 eV (59%). A second check judged r²SCAN+rVV10's mean errors by pass marks that we fixed beforehand. Its measurements are mostly of small molecules, and its desorptions mostly of weakly bound ones, near 200 K. The 55 free-energy barriers to desorption from metals were 22% off, mostly too high, which passes, but is no better than guessing one value for all (rev-vdW-DF2 was 30% off, mostly too low, and misses). Without Au and Ag r²SCAN+rVV10's error is 32%, which would miss. The 31 on bare oxides and graphite were 18% off, which passes (rev-vdW-DF2 was 29% off, and misses). The 20 prefactors of desorption were 1.5 decades off, mostly too high, which only just passes, but is no better than guessing one value for all. The 16 free-energy barriers to a first reaction on metals were 26% off, mostly too low, which misses (rev-vdW-DF2 was 26% off, mostly too low, and misses). The 14 free-energy barriers to a layer's decomposition on metals were 51% off, mostly too high, which misses, and is no better than guessing one value for all (rev-vdW-DF2 was 50% off, and misses). The worst was four times too high, in a perfect layer that left its fragments no free site, and 3 more layers gave no value. The 10 chances that a precursor reacts at a collision were 4.2 decades off, too high in 8, which misses, and is no better than guessing one value for all (rev-vdW-DF2 was 4.0 decades off, too high in 8, and misses). About half of those references are our estimates from the dose that saturates a face, whereas the calculation is for its best site. The 12 chances that H₂ or CH₄ reacts at a collision with a metal were 1.6 decades off, too high in 12, which passes (rev-vdW-DF2 was 1.0 decades off, too high in 10, and passes). The 43 full layers' densities were 27% off, which misses. On metals the outcome was right for 42 of 43 molecules that react on heating, and 18 of 27 that leave whole, which misses. Another 5 of its slowest cases hadn't ended. No rate was checked for a precursor of Mo, Ru or Hf, on a native oxide, or for any precursor on a layer. The agreement is also counted without RPBE, for lack of a dispersion term. These are calculated steps on ideal slabs, and no forecast of whether or where a film grows, even where the methods agree. A rule that we built on such steps called 22 of 50 published cases of selective deposition rightly (44%), where always saying “no selectivity” gets 25."], "members": [{"member": "APTES [(3-aminopropyl)triethoxysilane]", "note": "APTES → SiC₉H₂₂NO₃* + ½ H₂ (scission of one of its C–H bonds), up to 1.3 per nm².", "r²SCAN+rVV10": -2.96, "rev-vdW-DF2": -2.45, "optB88-vdW": -2.49, "RPBE": 0.49}, {"member": "AcOH [acetic acid]", "note": "AcOH → C₂H₃O₂* + ½ H₂ (scission of its O–H bond), up to 7.6 per nm².", "r²SCAN+rVV10": -1.55, "rev-vdW-DF2": -1.35, "optB88-vdW": -1.44, "RPBE": -0.57}, {"member": "BuCCH [1-hexyne]", "note": "BuCCH → C₆H₉* + ½ H₂ (scission of its C–H bond), up to 6.3 per nm².", "r²SCAN+rVV10": -3.19, "rev-vdW-DF2": -2.88, "optB88-vdW": -2.74, "RPBE": -1.51}, {"member": "BuCHCH₂ [1-hexene]", "note": "BuCHCH₂ → C₆H₁₁* + ½ H₂ (scission of one of its C–H bonds), up to 4.4 per nm². Its own record lists a doubt.", "r²SCAN+rVV10": -1.88, "rev-vdW-DF2": -1.56, "optB88-vdW": -1.45, "RPBE": 0.03}, {"member": "BuCN [pentanenitrile]", "note": "BuCN → C₅H₈N* + ½ H₂ (scission of one of its C–H bonds), up to 2.5 per nm².", "r²SCAN+rVV10": -1.81, "rev-vdW-DF2": -1.51, "optB88-vdW": -1.31, "RPBE": 0.33}, {"member": "BuNH₂ [butylamine]", "note": "BuNH₂ → C₄H₁₀N* + ½ H₂ (scission of one of its C–H bonds), up to 2.5 per nm².", "r²SCAN+rVV10": -1.46, "rev-vdW-DF2": -1.25, "optB88-vdW": -1.18, "RPBE": 0.3}, {"member": "BuPO₃H₂ [butylphosphonic acid]", "note": "BuPO₃H₂ → PC₄H₁₀O₃* + ½ H₂ (scission of its O–H bond), up to 5.7 per nm².", "r²SCAN+rVV10": -2.27, "rev-vdW-DF2": -1.89, "optB88-vdW": -2.03, "RPBE": -0.39}, {"member": "BuSH [butanethiol]", "note": "BuSH → C₄H₉S* + ½ H₂ (scission of its S–H bond), up to 5.7 per nm².", "r²SCAN+rVV10": -2.93, "rev-vdW-DF2": -2.64, "optB88-vdW": -2.6, "RPBE": -1.4}, {"member": "CF₃COOH [trifluoroacetic acid]", "note": "CF₃COOH → C₂O₂F₃* + ½ H₂ (scission of its O–H bond), up to 6.3 per nm².", "r²SCAN+rVV10": -1.59, "rev-vdW-DF2": -1.36, "optB88-vdW": -1.47, "RPBE": -0.6}, {"member": "CF₃C₂H₄SH [3,3,3-trifluoropropanethiol]", "note": "CF₃C₂H₄SH → C₃H₄SF₃* + ½ H₂ (scission of its S–H bond), up to 5.7 per nm².", "r²SCAN+rVV10": -2.68, "rev-vdW-DF2": -2.43, "optB88-vdW": -2.36, "RPBE": -1.55}, {"member": "C₆H₆ [benzene]", "note": "C₆H₆ → C₆H₆*, up to 2.5 per nm².", "r²SCAN+rVV10": -2.83, "rev-vdW-DF2": -2.46, "optB88-vdW": -2.21, "RPBE": -0.66}, {"member": "EtI [iodoethane]", "note": "EtI → C₂H₄* + I* + ½ H₂ (scission of one of its C–H bonds, in whose relaxed product other bonds changed too (C–I parted)), up to 2.5 per nm². Its own record lists a doubt.", "r²SCAN+rVV10": -3.25, "rev-vdW-DF2": -2.88, "optB88-vdW": -2.7, "RPBE": -1.51}, {"member": "EtOH [ethanol]", "note": "EtOH → C₂H₅O* + ½ H₂ (scission of its O–H bond), up to 5.7 per nm².", "r²SCAN+rVV10": -1.15, "rev-vdW-DF2": -1.01, "optB88-vdW": -1.08, "RPBE": -0.15}, {"member": "EtSH [ethanethiol]", "note": "EtSH → C₂H₅S* + ½ H₂ (a reaction in which its S–H bond parts), up to 6.3 per nm².", "r²SCAN+rVV10": -2.73, "rev-vdW-DF2": -2.5, "optB88-vdW": -2.42, "RPBE": -1.64}, {"member": "Et₂S [diethyl sulfide]", "note": "Et₂S → C₂H₅S* + C₂H₅*, up to 2.5 per nm². Its own record lists a doubt.", "r²SCAN+rVV10": -3.37, "rev-vdW-DF2": -2.95, "optB88-vdW": -2.78, "RPBE": -1.52}, {"member": "Et₂S₂ [diethyl disulfide]", "note": "Et₂S₂ → 2 C₂H₅S*, up to 2.5 per nm².", "r²SCAN+rVV10": -5.54, "rev-vdW-DF2": -4.97, "optB88-vdW": -4.79, "RPBE": -3.45}, {"member": "FC₆H₄NH₂ [4-fluoroaniline]", "note": "FC₆H₄NH₂ → C₆H₅NF* + ½ H₂ (scission of its N–H bond), up to 2.5 per nm².", "r²SCAN+rVV10": -2.64, "rev-vdW-DF2": -2.26, "optB88-vdW": -2.05, "RPBE": -0.25}, {"member": "HBpin [pinacolborane]", "note": "HBpin → BC₆H₁₂O₂* + ½ H₂ (scission of its B–H bond), up to 2.5 per nm².", "r²SCAN+rVV10": -1.46, "rev-vdW-DF2": -1.14, "optB88-vdW": -1.14, "RPBE": 0.28}, {"member": "HCOOH [formic acid]", "note": "HCOOH → CHO₂* + ½ H₂ (scission of its O–H bond), up to 7.6 per nm². Its own record lists a doubt.", "r²SCAN+rVV10": -1.51, "rev-vdW-DF2": -1.3, "optB88-vdW": -1.38, "RPBE": -0.58}, {"member": "Hacac [acetylacetone (enol)]", "note": "Hacac → C₅H₇O₂* + ½ H₂ (scission of one of its C–H bonds), up to 2.5 per nm².", "r²SCAN+rVV10": -2.35, "rev-vdW-DF2": -1.91, "optB88-vdW": -1.8, "RPBE": 0.12}, {"member": "HexSH [hexanethiol]", "note": "HexSH → C₆H₁₃S* + ½ H₂ (scission of its S–H bond), up to 5.7 per nm².", "r²SCAN+rVV10": -3.2, "rev-vdW-DF2": -2.84, "optB88-vdW": -2.82, "RPBE": -1.26}, {"member": "Hhfac [hexafluoroacetylacetone (enol)]", "note": "Hhfac → C₅HO₂F₆* + ½ H₂ (scission of its O–H bond), up to 2.5 per nm².", "r²SCAN+rVV10": -2.53, "rev-vdW-DF2": -2.0, "optB88-vdW": -2.07, "RPBE": 0.12}, {"member": "Hthd [2,2,6,6-tetramethyl-3,5-heptanedione (enol)]", "note": "Hthd → C₁₁H₁₉O₂* + ½ H₂ (scission of its O–H bond), up to 1.9 per nm².", "r²SCAN+rVV10": -2.43, "rev-vdW-DF2": -1.93, "optB88-vdW": -1.91, "RPBE": 1.03}, {"member": "IMe [1,3-dimethylimidazol-2-ylidene]", "note": "IMe → C₅H₇N₂* + ½ H₂ (scission of one of its C–H bonds), up to 3.8 per nm².", "r²SCAN+rVV10": -2.67, "rev-vdW-DF2": -2.42, "optB88-vdW": -2.41, "RPBE": -1.07}, {"member": "IiPr [1,3-diisopropylimidazol-2-ylidene]", "note": "IiPr → C₉H₁₅N₂* + ½ H₂ (scission of one of its C–H bonds), up to 1.9 per nm². Its own record lists a doubt.", "r²SCAN+rVV10": -2.81, "rev-vdW-DF2": -2.4, "optB88-vdW": -2.32, "RPBE": 0.24}, {"member": "MeSH [methanethiol]", "note": "MeSH → CH₃S* + ½ H₂ (scission of its S–H bond), up to 6.3 per nm².", "r²SCAN+rVV10": -2.59, "rev-vdW-DF2": -2.38, "optB88-vdW": -2.28, "RPBE": -1.64}, {"member": "MeSO₃H [methanesulfonic acid]", "note": "MeSO₃H → CH₃SO₃* + ½ H₂ (scission of its O–H bond), up to 5.7 per nm².", "r²SCAN+rVV10": -2.24, "rev-vdW-DF2": -1.87, "optB88-vdW": -1.96, "RPBE": -0.77}, {"member": "NMe₃ [trimethylamine]", "note": "NMe₃ → C₃H₈N* + ½ H₂ (scission of one of its C–H bonds), up to 3.2 per nm².", "r²SCAN+rVV10": -1.31, "rev-vdW-DF2": -1.11, "optB88-vdW": -1.06, "RPBE": 0.21}, {"member": "OctPO₃H₂ [octylphosphonic acid]", "note": "OctPO₃H₂ → PC₈H₁₈O₃* + ½ H₂ (scission of its O–H bond), up to 5.7 per nm².", "r²SCAN+rVV10": -2.76, "rev-vdW-DF2": -2.25, "optB88-vdW": -2.45, "RPBE": 0.35}, {"member": "OctSH [1-octanethiol]", "note": "OctSH → C₈H₁₇S* + ½ H₂ (scission of its S–H bond), up to 5.7 per nm².", "r²SCAN+rVV10": -3.48, "rev-vdW-DF2": -3.05, "optB88-vdW": -3.08, "RPBE": -0.96}, {"member": "PhCOOH [benzoic acid]", "note": "PhCOOH → C₇H₅O₂* + ½ H₂ (scission of its O–H bond), up to 1.9 per nm².", "r²SCAN+rVV10": -3.62, "rev-vdW-DF2": -3.08, "optB88-vdW": -2.83, "RPBE": -0.69}, {"member": "PhNMe₂ [N,N-dimethylaniline]", "note": "PhNMe₂ → C₈H₁₀N* + ½ H₂ (scission of one of its C–H bonds), up to 1.9 per nm².", "r²SCAN+rVV10": -3.36, "rev-vdW-DF2": -2.94, "optB88-vdW": -2.65, "RPBE": -0.37}, {"member": "PhPO₃H₂ [phenylphosphonic acid]", "note": "PhPO₃H₂ → PC₆H₆O₃* + ½ H₂ (scission of its O–H bond), up to 1.9 per nm².", "r²SCAN+rVV10": -4.53, "rev-vdW-DF2": -3.95, "optB88-vdW": -3.72, "RPBE": -1.42}, {"member": "PhSH [benzenethiol]", "note": "PhSH → C₆H₅S* + ½ H₂ (scission of its S–H bond), up to 1.9 per nm².", "r²SCAN+rVV10": -4.57, "rev-vdW-DF2": -4.14, "optB88-vdW": -3.81, "RPBE": -1.99}, {"member": "Si(nBu)(OH)₃ [butyltrihydroxysilane]", "note": "Si(nBu)(OH)₃ → SiC₄H₁₁O₃* + ½ H₂ (scission of its O–H bond), up to 5.1 per nm².", "r²SCAN+rVV10": -1.85, "rev-vdW-DF2": -1.52, "optB88-vdW": -1.66, "RPBE": 0.15}, {"member": "Si(nPr)(OMe)₃ [trimethoxy(propyl)silane]", "note": "Si(nPr)(OMe)₃ → SiC₆H₁₅O₃* + ½ H₂ (scission of one of its C–H bonds), up to 1.9 per nm².", "r²SCAN+rVV10": -1.76, "rev-vdW-DF2": -1.34, "optB88-vdW": -1.39, "RPBE": 1.04}, {"member": "Si(nPr)Cl₃ [trichloro(propyl)silane]", "note": "Si(nPr)Cl₃ → SiC₃H₇Cl* + 2 Cl*, up to 1.3 per nm². Its own record lists a doubt.", "r²SCAN+rVV10": -4.3, "rev-vdW-DF2": -3.79, "optB88-vdW": -3.65, "RPBE": -1.66}, {"member": "SiH₃(nBu) [butylsilane]", "note": "SiH₃(nBu) → SiC₄H₁₀* + H₂ (scission of its Si–H bond), up to 6.3 per nm².", "r²SCAN+rVV10": -2.83, "rev-vdW-DF2": -2.51, "optB88-vdW": -2.39, "RPBE": -1.44}, {"member": "SiMe₂(C₂H₄CF₃)(NMe₂) [(dimethylamino)dimethyl(3,3,3-trifluoropropyl)silane]", "note": "SiMe₂(C₂H₄CF₃)(NMe₂) → SiC₇H₁₅NF₃* + ½ H₂ (scission of one of its C–H bonds), up to 1.9 per nm².", "r²SCAN+rVV10": -1.74, "rev-vdW-DF2": -1.38, "optB88-vdW": -1.37, "RPBE": 0.81}, {"member": "SiMe₂(NMe₂)₂ [bis(dimethylamino)dimethylsilane]", "note": "SiMe₂(NMe₂)₂ → SiC₆H₁₇N₂* + ½ H₂ (scission of one of its C–H bonds), up to 1.9 per nm².", "r²SCAN+rVV10": -2.2, "rev-vdW-DF2": -1.79, "optB88-vdW": -1.77, "RPBE": 0.79}, {"member": "SiMe₂(nBu)(NMe₂) [butyl(dimethylamino)dimethylsilane]", "note": "SiMe₂(nBu)(NMe₂) → SiC₈H₂₀N* + ½ H₂ (scission of one of its C–H bonds), up to 1.9 per nm².", "r²SCAN+rVV10": -1.97, "rev-vdW-DF2": -1.59, "optB88-vdW": -1.58, "RPBE": 0.8}, {"member": "SiMe₂(tBu)(NMe₂) [(tert-butyl)(dimethylamino)dimethylsilane]", "note": "SiMe₂(tBu)(NMe₂) → SiC₈H₂₀N* + ½ H₂ (scission of one of its C–H bonds), up to 1.9 per nm².", "r²SCAN+rVV10": -1.62, "rev-vdW-DF2": -1.28, "optB88-vdW": -1.25, "RPBE": 0.83}, {"member": "SiMe₃(NHSiMe₃) [hexamethyldisilazane]", "note": "SiMe₃(NHSiMe₃) → Si₂C₆H₁₈N* + ½ H₂ (scission of one of its C–H bonds), up to 1.9 per nm². Its own record lists a doubt.", "r²SCAN+rVV10": -1.51, "rev-vdW-DF2": -1.16, "optB88-vdW": -1.1, "RPBE": 1.08}, {"member": "SiMe₃(NMe₂) [(dimethylamino)trimethylsilane]", "note": "SiMe₃(NMe₂) → SiC₅H₁₄N* + ½ H₂ (scission of one of its C–H bonds), up to 1.9 per nm².", "r²SCAN+rVV10": -1.65, "rev-vdW-DF2": -1.35, "optB88-vdW": -1.29, "RPBE": 0.58}, {"member": "acetone", "note": "acetone → C₃H₅O* + ½ H₂ (scission of one of its C–H bonds), up to 4.4 per nm².", "r²SCAN+rVV10": -1.31, "rev-vdW-DF2": -1.09, "optB88-vdW": -1.02, "RPBE": 0.19}, {"member": "aniline", "note": "aniline → C₆H₆N* + ½ H₂ (scission of its N–H bond), up to 1.9 per nm².", "r²SCAN+rVV10": -2.85, "rev-vdW-DF2": -2.47, "optB88-vdW": -2.26, "RPBE": -0.5}, {"member": "benzaldehyde", "note": "benzaldehyde → C₇H₅O* + ½ H₂ (scission of one of its C–H bonds), up to 2.5 per nm².", "r²SCAN+rVV10": -3.29, "rev-vdW-DF2": -2.87, "optB88-vdW": -2.58, "RPBE": -0.72}, {"member": "benzotriazole", "note": "benzotriazole → C₆H₅N₃*, up to 1.9 per nm².", "r²SCAN+rVV10": -4.78, "rev-vdW-DF2": -4.21, "optB88-vdW": -3.9, "RPBE": -1.59}, {"member": "butanal", "note": "butanal → C₄H₇O* + ½ H₂ (scission of one of its C–H bonds), up to 3.8 per nm².", "r²SCAN+rVV10": -1.62, "rev-vdW-DF2": -1.35, "optB88-vdW": -1.27, "RPBE": 0.09}, {"member": "ethanedithiol [1,2-ethanedithiol]", "note": "ethanedithiol → C₂H₅S₂* + ½ H₂ (scission of its S–H bond), up to 3.2 per nm².", "r²SCAN+rVV10": -3.82, "rev-vdW-DF2": -3.45, "optB88-vdW": -3.25, "RPBE": -2.01}, {"member": "hexyne [3-hexyne]", "note": "hexyne → C₆H₉* + ½ H₂ (scission of one of its C–H bonds), up to 3.2 per nm².", "r²SCAN+rVV10": -3.16, "rev-vdW-DF2": -2.88, "optB88-vdW": -2.71, "RPBE": -1.29}, {"member": "iPrOH [isopropanol]", "note": "iPrOH → C₃H₇O* + ½ H₂ (scission of its O–H bond), up to 3.8 per nm².", "r²SCAN+rVV10": -1.24, "rev-vdW-DF2": -1.09, "optB88-vdW": -1.18, "RPBE": -0.09}, {"member": "imidazole", "note": "imidazole → C₃H₃N₂* + ½ H₂ (scission of its N–H bond), up to 4.4 per nm². Its own record lists a doubt.", "r²SCAN+rVV10": -1.72, "rev-vdW-DF2": -1.44, "optB88-vdW": -1.35, "RPBE": -0.11}, {"member": "nPrCOOH [butanoic acid]", "note": "nPrCOOH → C₄H₇O₂* + ½ H₂ (scission of its O–H bond), up to 6.3 per nm².", "r²SCAN+rVV10": -1.7, "rev-vdW-DF2": -1.46, "optB88-vdW": -1.58, "RPBE": -0.41}, {"member": "phenol", "note": "phenol → C₆H₅O* + ½ H₂ (scission of its O–H bond), up to 2.5 per nm².", "r²SCAN+rVV10": -3.11, "rev-vdW-DF2": -2.7, "optB88-vdW": -2.52, "RPBE": -0.82}, {"member": "pyridine", "note": "pyridine → C₅H₄N* + ½ H₂ (scission of one of its C–H bonds), up to 5.1 per nm².", "r²SCAN+rVV10": -1.98, "rev-vdW-DF2": -1.7, "optB88-vdW": -1.46, "RPBE": -0.03}, {"member": "tBuCOOH [pivalic acid]", "note": "tBuCOOH → C₅H₉O₂* + ½ H₂ (scission of its O–H bond), up to 3.8 per nm².", "r²SCAN+rVV10": -1.71, "rev-vdW-DF2": -1.49, "optB88-vdW": -1.61, "RPBE": -0.54}, {"member": "thiophene", "note": "thiophene → C₄H₄S*, up to 2.5 per nm². Its own record lists a doubt.", "r²SCAN+rVV10": -4.26, "rev-vdW-DF2": -3.84, "optB88-vdW": -3.59, "RPBE": -2.17}, {"member": "toluidine [p-toluidine]", "note": "toluidine → C₇H₈N* + ½ H₂ (scission of its N–H bond), up to 1.9 per nm².", "r²SCAN+rVV10": -2.99, "rev-vdW-DF2": -2.58, "optB88-vdW": -2.37, "RPBE": -0.38}, {"member": "triazole [1,2,4-triazole]", "note": "triazole → C₂H₃N₃*, up to 3.8 per nm².", "r²SCAN+rVV10": -3.58, "rev-vdW-DF2": -3.25, "optB88-vdW": -3.21, "RPBE": -1.77}], "agreement": {"margin": 0.03, "all methods but RPBE": {"on_each_member's_sign": {"agree": 60, "disagree": 0}, "on_each_pair's_order": {"agree": 1612, "disagree": 88, "too_close_to_tell": 70}}, "all methods": {"on_each_member's_sign": {"agree": 38, "disagree": 20, "too_close_to_tell": 2}, "on_each_pair's_order": {"agree": 1258, "disagree": 446, "too_close_to_tell": 66}}, "rev-vdW-DF2 against r²SCAN+rVV10": {"on_each_member's_sign": {"agree": 60, "disagree": 0}, "on_each_pair's_order": {"agree": 1680, "disagree": 18, "too_close_to_tell": 72}, "mean_difference": 0.353, "mean_absolute_difference_as_percent_of_the_mean_size": 13.6, "mean_absolute_difference_in_changes_between_members_as_percent_of_their_mean_size": 11.1}, "optB88-vdW against r²SCAN+rVV10": {"on_each_member's_sign": {"agree": 60, "disagree": 0}, "on_each_pair's_order": {"agree": 1636, "disagree": 75, "too_close_to_tell": 59}, "mean_difference": 0.428, "mean_absolute_difference_as_percent_of_the_mean_size": 16.5, "mean_absolute_difference_in_changes_between_members_as_percent_of_their_mean_size": 20.1}, "RPBE against r²SCAN+rVV10": {"on_each_member's_sign": {"agree": 38, "disagree": 20, "too_close_to_tell": 2}, "on_each_pair's_order": {"agree": 1278, "disagree": 425, "too_close_to_tell": 67}, "mean_difference": 2.07, "mean_absolute_difference_as_percent_of_the_mean_size": 79.7, "mean_absolute_difference_in_changes_between_members_as_percent_of_their_mean_size": 70.6}}}, {"quantity": "the mean energy of adding a molecule, up to the full layer, in eV", "methods_and_checks": ["Plane-wave PAW DFT on slabs in the DFT code, with no zero-point terms. Learned potentials proposed the packings, r²SCAN+rVV10 relaxed them, and any other method is a single point on those. Each energy is that of its own equation, and the full layer is by our own criterion. A lower packing may exist. This method's transition states missed our check against measurements: r²SCAN+rVV10 put 18 of 19, mostly of small molecules on silicon and metals, lower against the gas than experiments do, and was off by 0.38 eV on average (76% of their mean size, or 3.7 decades in a rate at 250 °C), and rev-vdW-DF2 by 0.30 eV (59%). A second check judged r²SCAN+rVV10's mean errors by pass marks that we fixed beforehand. Its measurements are mostly of small molecules, and its desorptions mostly of weakly bound ones, near 200 K. The 55 free-energy barriers to desorption from metals were 22% off, mostly too high, which passes, but is no better than guessing one value for all (rev-vdW-DF2 was 30% off, mostly too low, and misses). Without Au and Ag r²SCAN+rVV10's error is 32%, which would miss. The 31 on bare oxides and graphite were 18% off, which passes (rev-vdW-DF2 was 29% off, and misses). The 20 prefactors of desorption were 1.5 decades off, mostly too high, which only just passes, but is no better than guessing one value for all. The 16 free-energy barriers to a first reaction on metals were 26% off, mostly too low, which misses (rev-vdW-DF2 was 26% off, mostly too low, and misses). The 14 free-energy barriers to a layer's decomposition on metals were 51% off, mostly too high, which misses, and is no better than guessing one value for all (rev-vdW-DF2 was 50% off, and misses). The worst was four times too high, in a perfect layer that left its fragments no free site, and 3 more layers gave no value. The 10 chances that a precursor reacts at a collision were 4.2 decades off, too high in 8, which misses, and is no better than guessing one value for all (rev-vdW-DF2 was 4.0 decades off, too high in 8, and misses). About half of those references are our estimates from the dose that saturates a face, whereas the calculation is for its best site. The 12 chances that H₂ or CH₄ reacts at a collision with a metal were 1.6 decades off, too high in 12, which passes (rev-vdW-DF2 was 1.0 decades off, too high in 10, and passes). The 43 full layers' densities were 27% off, which misses. On metals the outcome was right for 42 of 43 molecules that react on heating, and 18 of 27 that leave whole, which misses. Another 5 of its slowest cases hadn't ended. No rate was checked for a precursor of Mo, Ru or Hf, on a native oxide, or for any precursor on a layer. The agreement is also counted without RPBE, for lack of a dispersion term. These are calculated steps on ideal slabs, and no forecast of whether or where a film grows, even where the methods agree. A rule that we built on such steps called 22 of 50 published cases of selective deposition rightly (44%), where always saying “no selectivity” gets 25."], "members": [{"member": "APTES [(3-aminopropyl)triethoxysilane]", "note": "APTES → SiC₉H₂₂NO₃* + ½ H₂ (scission of one of its C–H bonds), up to 1.3 per nm².", "r²SCAN+rVV10": -2.6, "rev-vdW-DF2": -2.12, "optB88-vdW": -2.22, "RPBE": 1.07}, {"member": "AcOH [acetic acid]", "note": "AcOH → C₂H₃O₂* + ½ H₂ (scission of its O–H bond), up to 7.6 per nm².", "r²SCAN+rVV10": -1.67, "rev-vdW-DF2": -1.41, "optB88-vdW": -1.53, "RPBE": -0.14}, {"member": "BuCCH [1-hexyne]", "note": "BuCCH → C₆H₉* + ½ H₂ (scission of its C–H bond), up to 6.3 per nm².", "r²SCAN+rVV10": -2.61, "rev-vdW-DF2": -2.35, "optB88-vdW": -2.31, "RPBE": -0.71}, {"member": "BuCHCH₂ [1-hexene]", "note": "BuCHCH₂ → C₆H₁₁* + ½ H₂ (scission of one of its C–H bonds), up to 4.4 per nm². Its own record lists a doubt.", "r²SCAN+rVV10": -1.49, "rev-vdW-DF2": -1.29, "optB88-vdW": -1.27, "RPBE": 0.13}, {"member": "BuCN [pentanenitrile]", "note": "BuCN → C₅H₈N* + ½ H₂ (scission of one of its C–H bonds), up to 2.5 per nm².", "r²SCAN+rVV10": -1.5, "rev-vdW-DF2": -1.24, "optB88-vdW": -1.1, "RPBE": 0.71}, {"member": "BuNH₂ [butylamine]", "note": "BuNH₂ → C₄H₁₀N* + ½ H₂ (scission of one of its C–H bonds), up to 2.5 per nm².", "r²SCAN+rVV10": -1.12, "rev-vdW-DF2": -0.93, "optB88-vdW": -0.96, "RPBE": 0.7}, {"member": "BuPO₃H₂ [butylphosphonic acid]", "note": "BuPO₃H₂ → PC₄H₁₀O₃* + ½ H₂ (scission of its O–H bond), up to 5.7 per nm².", "r²SCAN+rVV10": -2.38, "rev-vdW-DF2": -1.96, "optB88-vdW": -2.2, "RPBE": 0.29}, {"member": "BuSH [butanethiol]", "note": "BuSH → C₄H₉S* + ½ H₂ (scission of its S–H bond), up to 5.7 per nm².", "r²SCAN+rVV10": -2.42, "rev-vdW-DF2": -2.21, "optB88-vdW": -2.25, "RPBE": -0.79}, {"member": "CF₃COOH [trifluoroacetic acid]", "note": "CF₃COOH → C₂O₂F₃* + ½ H₂ (scission of its O–H bond), up to 6.3 per nm².", "r²SCAN+rVV10": -1.68, "rev-vdW-DF2": -1.3, "optB88-vdW": -1.48, "RPBE": 0.06}, {"member": "CF₃C₂H₄SH [3,3,3-trifluoropropanethiol]", "note": "CF₃C₂H₄SH → C₃H₄SF₃* + ½ H₂ (scission of its S–H bond), up to 5.7 per nm².", "r²SCAN+rVV10": -2.37, "rev-vdW-DF2": -2.09, "optB88-vdW": -2.15, "RPBE": -0.73}, {"member": "C₆H₆ [benzene]", "note": "C₆H₆ → C₆H₆*, up to 2.5 per nm².", "r²SCAN+rVV10": -2.35, "rev-vdW-DF2": -2.04, "optB88-vdW": -1.84, "RPBE": -0.12}, {"member": "EtI [iodoethane]", "note": "EtI → C₂H₄* + I* + ½ H₂ (scission of one of its C–H bonds, in whose relaxed product other bonds changed too (C–I parted)), up to 2.5 per nm². Its own record lists a doubt.", "r²SCAN+rVV10": -3.12, "rev-vdW-DF2": -2.74, "optB88-vdW": -2.6, "RPBE": -1.25}, {"member": "EtOH [ethanol]", "note": "EtOH → C₂H₅O* + ½ H₂ (scission of its O–H bond), up to 5.7 per nm².", "r²SCAN+rVV10": -0.89, "rev-vdW-DF2": -0.74, "optB88-vdW": -0.84, "RPBE": 0.29}, {"member": "EtSH [ethanethiol]", "note": "EtSH → C₂H₅S* + ½ H₂ (a reaction in which its S–H bond parts), up to 6.3 per nm².", "r²SCAN+rVV10": -2.17, "rev-vdW-DF2": -1.97, "optB88-vdW": -1.95, "RPBE": -0.81}, {"member": "Et₂S [diethyl sulfide]", "note": "Et₂S → C₂H₅S* + C₂H₅*, up to 2.5 per nm². Its own record lists a doubt.", "r²SCAN+rVV10": -3.01, "rev-vdW-DF2": -2.6, "optB88-vdW": -2.48, "RPBE": -0.94}, {"member": "Et₂S₂ [diethyl disulfide]", "note": "Et₂S₂ → 2 C₂H₅S*, up to 2.5 per nm².", "r²SCAN+rVV10": -4.99, "rev-vdW-DF2": -4.46, "optB88-vdW": -4.36, "RPBE": -2.49}, {"member": "FC₆H₄NH₂ [4-fluoroaniline]", "note": "FC₆H₄NH₂ → C₆H₅NF* + ½ H₂ (scission of its N–H bond), up to 2.5 per nm².", "r²SCAN+rVV10": -2.17, "rev-vdW-DF2": -1.83, "optB88-vdW": -1.71, "RPBE": 0.12}, {"member": "HBpin [pinacolborane]", "note": "HBpin → BC₆H₁₂O₂* + ½ H₂ (scission of its B–H bond), up to 2.5 per nm².", "r²SCAN+rVV10": -1.45, "rev-vdW-DF2": -1.17, "optB88-vdW": -1.26, "RPBE": 0.42}, {"member": "HCOOH [formic acid]", "note": "HCOOH → CHO₂* + ½ H₂ (scission of its O–H bond), up to 7.6 per nm². Its own record lists a doubt.", "r²SCAN+rVV10": -1.65, "rev-vdW-DF2": -1.39, "optB88-vdW": -1.47, "RPBE": -0.36}, {"member": "Hacac [acetylacetone (enol)]", "note": "Hacac → C₅H₇O₂* + ½ H₂ (scission of one of its C–H bonds), up to 2.5 per nm².", "r²SCAN+rVV10": -1.94, "rev-vdW-DF2": -1.54, "optB88-vdW": -1.49, "RPBE": 0.47}, {"member": "HexSH [hexanethiol]", "note": "HexSH → C₆H₁₃S* + ½ H₂ (scission of its S–H bond), up to 5.7 per nm².", "r²SCAN+rVV10": -2.6, "rev-vdW-DF2": -2.39, "optB88-vdW": -2.5, "RPBE": -0.83}, {"member": "Hhfac [hexafluoroacetylacetone (enol)]", "note": "Hhfac → C₅HO₂F₆* + ½ H₂ (scission of its O–H bond), up to 2.5 per nm².", "r²SCAN+rVV10": -2.23, "rev-vdW-DF2": -1.65, "optB88-vdW": -1.83, "RPBE": 0.68}, {"member": "Hthd [2,2,6,6-tetramethyl-3,5-heptanedione (enol)]", "note": "Hthd → C₁₁H₁₉O₂* + ½ H₂ (scission of its O–H bond), up to 1.9 per nm².", "r²SCAN+rVV10": -1.66, "rev-vdW-DF2": -1.18, "optB88-vdW": -1.34, "RPBE": 2.03}, {"member": "IMe [1,3-dimethylimidazol-2-ylidene]", "note": "IMe → C₅H₇N₂* + ½ H₂ (scission of one of its C–H bonds), up to 3.8 per nm².", "r²SCAN+rVV10": -2.12, "rev-vdW-DF2": -1.87, "optB88-vdW": -1.89, "RPBE": 0.05}, {"member": "IiPr [1,3-diisopropylimidazol-2-ylidene]", "note": "IiPr → C₉H₁₅N₂* + ½ H₂ (scission of one of its C–H bonds), up to 1.9 per nm². Its own record lists a doubt.", "r²SCAN+rVV10": -2.31, "rev-vdW-DF2": -1.91, "optB88-vdW": -1.84}, {"member": "MeSH [methanethiol]", "note": "MeSH → CH₃S* + ½ H₂ (scission of its S–H bond), up to 6.3 per nm².", "r²SCAN+rVV10": -2.1, "rev-vdW-DF2": -1.93, "optB88-vdW": -1.88, "RPBE": -1.02}, {"member": "MeSO₃H [methanesulfonic acid]", "note": "MeSO₃H → CH₃SO₃* + ½ H₂ (scission of its O–H bond), up to 5.7 per nm².", "r²SCAN+rVV10": -2.1, "rev-vdW-DF2": -1.69, "optB88-vdW": -1.82, "RPBE": -0.15}, {"member": "NMe₃ [trimethylamine]", "note": "NMe₃ → C₃H₈N* + ½ H₂ (scission of one of its C–H bonds), up to 3.2 per nm².", "r²SCAN+rVV10": -0.95, "rev-vdW-DF2": -0.75, "optB88-vdW": -0.72, "RPBE": 0.69}, {"member": "OctPO₃H₂ [octylphosphonic acid]", "note": "OctPO₃H₂ → PC₈H₁₈O₃* + ½ H₂ (scission of its O–H bond), up to 5.7 per nm².", "r²SCAN+rVV10": -2.67, "rev-vdW-DF2": -2.25, "optB88-vdW": -2.63, "RPBE": 0.5}, {"member": "OctSH [1-octanethiol]", "note": "OctSH → C₈H₁₇S* + ½ H₂ (scission of its S–H bond), up to 5.7 per nm².", "r²SCAN+rVV10": -2.77, "rev-vdW-DF2": -2.54, "optB88-vdW": -2.73, "RPBE": -0.64}, {"member": "PhCOOH [benzoic acid]", "note": "PhCOOH → C₇H₅O₂* + ½ H₂ (scission of its O–H bond), up to 1.9 per nm².", "r²SCAN+rVV10": -3.64, "rev-vdW-DF2": -3.1, "optB88-vdW": -2.86, "RPBE": -0.56}, {"member": "PhNMe₂ [N,N-dimethylaniline]", "note": "PhNMe₂ → C₈H₁₀N* + ½ H₂ (scission of one of its C–H bonds), up to 1.9 per nm².", "r²SCAN+rVV10": -2.64, "rev-vdW-DF2": -2.27, "optB88-vdW": -2.04, "RPBE": 0.46}, {"member": "PhPO₃H₂ [phenylphosphonic acid]", "note": "PhPO₃H₂ → PC₆H₆O₃* + ½ H₂ (scission of its O–H bond), up to 1.9 per nm².", "r²SCAN+rVV10": -4.46, "rev-vdW-DF2": -3.86, "optB88-vdW": -3.66, "RPBE": -1.11}, {"member": "PhSH [benzenethiol]", "note": "PhSH → C₆H₅S* + ½ H₂ (scission of its S–H bond), up to 1.9 per nm².", "r²SCAN+rVV10": -4.37, "rev-vdW-DF2": -3.95, "optB88-vdW": -3.63, "RPBE": -1.72}, {"member": "Si(nBu)(OH)₃ [butyltrihydroxysilane]", "note": "Si(nBu)(OH)₃ → SiC₄H₁₁O₃* + ½ H₂ (scission of its O–H bond), up to 5.1 per nm².", "r²SCAN+rVV10": -2.27, "rev-vdW-DF2": -1.89, "optB88-vdW": -2.1, "RPBE": 0.31}, {"member": "Si(nPr)(OMe)₃ [trimethoxy(propyl)silane]", "note": "Si(nPr)(OMe)₃ → SiC₆H₁₅O₃* + ½ H₂ (scission of one of its C–H bonds), up to 1.9 per nm².", "r²SCAN+rVV10": -1.43, "rev-vdW-DF2": -1.05, "optB88-vdW": -1.18, "RPBE": 1.46}, {"member": "Si(nPr)Cl₃ [trichloro(propyl)silane]", "note": "Si(nPr)Cl₃ → SiC₃H₇Cl* + 2 Cl*, up to 1.3 per nm². Its own record lists a doubt.", "r²SCAN+rVV10": -4.25, "rev-vdW-DF2": -3.75, "optB88-vdW": -3.62, "RPBE": -1.59}, {"member": "SiH₃(nBu) [butylsilane]", "note": "SiH₃(nBu) → SiC₄H₁₀* + H₂ (scission of its Si–H bond), up to 6.3 per nm².", "r²SCAN+rVV10": -2.42, "rev-vdW-DF2": -2.13, "optB88-vdW": -2.07, "RPBE": -0.58}, {"member": "SiMe₂(C₂H₄CF₃)(NMe₂) [(dimethylamino)dimethyl(3,3,3-trifluoropropyl)silane]", "note": "SiMe₂(C₂H₄CF₃)(NMe₂) → SiC₇H₁₅NF₃* + ½ H₂ (scission of one of its C–H bonds), up to 1.9 per nm².", "r²SCAN+rVV10": -1.52, "rev-vdW-DF2": -1.2, "optB88-vdW": -1.24, "RPBE": 1.06}, {"member": "SiMe₂(NMe₂)₂ [bis(dimethylamino)dimethylsilane]", "note": "SiMe₂(NMe₂)₂ → SiC₆H₁₇N₂* + ½ H₂ (scission of one of its C–H bonds), up to 1.9 per nm².", "r²SCAN+rVV10": -1.46, "rev-vdW-DF2": -1.12, "optB88-vdW": -1.17, "RPBE": 1.39}, {"member": "SiMe₂(nBu)(NMe₂) [butyl(dimethylamino)dimethylsilane]", "note": "SiMe₂(nBu)(NMe₂) → SiC₈H₂₀N* + ½ H₂ (scission of one of its C–H bonds), up to 1.9 per nm².", "r²SCAN+rVV10": -1.54, "rev-vdW-DF2": -1.23, "optB88-vdW": -1.28, "RPBE": 1.16}, {"member": "SiMe₂(tBu)(NMe₂) [(tert-butyl)(dimethylamino)dimethylsilane]", "note": "SiMe₂(tBu)(NMe₂) → SiC₈H₂₀N* + ½ H₂ (scission of one of its C–H bonds), up to 1.9 per nm².", "r²SCAN+rVV10": -1.46, "rev-vdW-DF2": -1.14, "optB88-vdW": -1.19, "RPBE": 1.24}, {"member": "SiMe₃(NHSiMe₃) [hexamethyldisilazane]", "note": "SiMe₃(NHSiMe₃) → Si₂C₆H₁₈N* + ½ H₂ (scission of one of its C–H bonds), up to 1.9 per nm². Its own record lists a doubt.", "r²SCAN+rVV10": -1.29, "rev-vdW-DF2": -1.02, "optB88-vdW": -1.08, "RPBE": 1.18}, {"member": "SiMe₃(NMe₂) [(dimethylamino)trimethylsilane]", "note": "SiMe₃(NMe₂) → SiC₅H₁₄N* + ½ H₂ (scission of one of its C–H bonds), up to 1.9 per nm².", "r²SCAN+rVV10": -1.43, "rev-vdW-DF2": -1.14, "optB88-vdW": -1.13, "RPBE": 0.87}, {"member": "acetone", "note": "acetone → C₃H₅O* + ½ H₂ (scission of one of its C–H bonds), up to 4.4 per nm².", "r²SCAN+rVV10": -1.13, "rev-vdW-DF2": -0.9, "optB88-vdW": -0.88, "RPBE": 0.5}, {"member": "aniline", "note": "aniline → C₆H₆N* + ½ H₂ (scission of its N–H bond), up to 1.9 per nm².", "r²SCAN+rVV10": -2.73, "rev-vdW-DF2": -2.35, "optB88-vdW": -2.14, "RPBE": -0.25}, {"member": "benzaldehyde", "note": "benzaldehyde → C₇H₅O* + ½ H₂ (scission of one of its C–H bonds), up to 2.5 per nm².", "r²SCAN+rVV10": -2.81, "rev-vdW-DF2": -2.43, "optB88-vdW": -2.23, "RPBE": -0.3}, {"member": "benzotriazole", "note": "benzotriazole → C₆H₅N₃*, up to 1.9 per nm².", "r²SCAN+rVV10": -4.2, "rev-vdW-DF2": -3.68, "optB88-vdW": -3.47, "RPBE": -1.05}, {"member": "butanal", "note": "butanal → C₄H₇O* + ½ H₂ (scission of one of its C–H bonds), up to 3.8 per nm².", "r²SCAN+rVV10": -1.47, "rev-vdW-DF2": -1.21, "optB88-vdW": -1.19}, {"member": "ethanedithiol [1,2-ethanedithiol]", "note": "ethanedithiol → C₂H₅S₂* + ½ H₂ (scission of its S–H bond), up to 3.2 per nm².", "r²SCAN+rVV10": -3.44, "rev-vdW-DF2": -3.1, "optB88-vdW": -2.94, "RPBE": -1.51}, {"member": "hexyne [3-hexyne]", "note": "hexyne → C₆H₉* + ½ H₂ (scission of one of its C–H bonds), up to 3.2 per nm².", "r²SCAN+rVV10": -2.7, "rev-vdW-DF2": -2.43, "optB88-vdW": -2.32, "RPBE": -0.51}, {"member": "iPrOH [isopropanol]", "note": "iPrOH → C₃H₇O* + ½ H₂ (scission of its O–H bond), up to 3.8 per nm².", "r²SCAN+rVV10": -1.13, "rev-vdW-DF2": -0.94, "optB88-vdW": -1.06, "RPBE": 0.26}, {"member": "imidazole", "note": "imidazole → C₃H₃N₂* + ½ H₂ (scission of its N–H bond), up to 4.4 per nm². Its own record lists a doubt.", "r²SCAN+rVV10": -1.29, "rev-vdW-DF2": -1.03, "optB88-vdW": -1.0}, {"member": "nPrCOOH [butanoic acid]", "note": "nPrCOOH → C₄H₇O₂* + ½ H₂ (scission of its O–H bond), up to 6.3 per nm².", "r²SCAN+rVV10": -1.76, "rev-vdW-DF2": -1.45, "optB88-vdW": -1.65, "RPBE": 0.2}, {"member": "phenol", "note": "phenol → C₆H₅O* + ½ H₂ (scission of its O–H bond), up to 2.5 per nm².", "r²SCAN+rVV10": -2.84, "rev-vdW-DF2": -2.45, "optB88-vdW": -2.28, "RPBE": -0.34}, {"member": "pyridine", "note": "pyridine → C₅H₄N* + ½ H₂ (scission of one of its C–H bonds), up to 5.1 per nm².", "r²SCAN+rVV10": -1.51, "rev-vdW-DF2": -1.32, "optB88-vdW": -1.34, "RPBE": 0.23}, {"member": "tBuCOOH [pivalic acid]", "note": "tBuCOOH → C₅H₉O₂* + ½ H₂ (scission of its O–H bond), up to 3.8 per nm².", "r²SCAN+rVV10": -1.6, "rev-vdW-DF2": -1.29, "optB88-vdW": -1.5, "RPBE": 0.36}, {"member": "thiophene", "note": "thiophene → C₄H₄S*, up to 2.5 per nm². Its own record lists a doubt.", "r²SCAN+rVV10": -3.75, "rev-vdW-DF2": -3.34, "optB88-vdW": -3.1, "RPBE": -1.52}, {"member": "toluidine [p-toluidine]", "note": "toluidine → C₇H₈N* + ½ H₂ (scission of its N–H bond), up to 1.9 per nm².", "r²SCAN+rVV10": -2.86, "rev-vdW-DF2": -2.46, "optB88-vdW": -2.26, "RPBE": -0.11}, {"member": "triazole [1,2,4-triazole]", "note": "triazole → C₂H₃N₃*, up to 3.8 per nm².", "r²SCAN+rVV10": -3.23, "rev-vdW-DF2": -2.9, "optB88-vdW": -2.95, "RPBE": -1.33}], "agreement": {"margin": 0.03, "all methods but RPBE": {"on_each_member's_sign": {"agree": 60, "disagree": 0}, "on_each_pair's_order": {"agree": 1597, "disagree": 76, "too_close_to_tell": 97}}, "all methods": {"on_each_member's_sign": {"agree": 31, "disagree": 29}, "on_each_pair's_order": {"agree": 1341, "disagree": 334, "too_close_to_tell": 95}}, "rev-vdW-DF2 against r²SCAN+rVV10": {"on_each_member's_sign": {"agree": 60, "disagree": 0}, "on_each_pair's_order": {"agree": 1665, "disagree": 25, "too_close_to_tell": 80}, "mean_difference": 0.334, "mean_absolute_difference_as_percent_of_the_mean_size": 14.6, "mean_absolute_difference_in_changes_between_members_as_percent_of_their_mean_size": 11.6}, "optB88-vdW against r²SCAN+rVV10": {"on_each_member's_sign": {"agree": 60, "disagree": 0}, "on_each_pair's_order": {"agree": 1622, "disagree": 57, "too_close_to_tell": 91}, "mean_difference": 0.342, "mean_absolute_difference_as_percent_of_the_mean_size": 14.9, "mean_absolute_difference_in_changes_between_members_as_percent_of_their_mean_size": 21.6}, "RPBE against r²SCAN+rVV10": {"on_each_member's_sign": {"agree": 28, "disagree": 29}, "on_each_pair's_order": {"agree": 1218, "disagree": 299, "too_close_to_tell": 79}, "mean_difference": 2.25, "mean_absolute_difference_as_percent_of_the_mean_size": 96.6, "mean_absolute_difference_in_changes_between_members_as_percent_of_their_mean_size": 65.4}}}]}